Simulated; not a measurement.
{"formula": "TiSnO3", "space_group": "P2_1/m", "property": "surface energy and band edges", "of": {"face": "(1 1 1)", "termination": "Sn (out of SnO), with O at 1.15 Å, O at 1.54 Å, O (out of SnO) at 1.99 Å and Ti at 2.19 Å beneath it as cut"}, "method": {"name": "r²SCAN+rVV10 on a slab, with HSE06 for the band edges that are marked so", "program": "dft", "known_error": "In our tests on ten faces, ionisation energies were on average 0.4 eV off in HSE06 and 0.8 in r²SCAN, and up to 1.1 and 1.7 too low (MgO), and seven faces' affinities 0.3 and 0.4 eV off on average, and up to 0.9 and 1.2; the surface energy is untested."}, "notes": ["The band edges are the crystal's own, and leave out the face's states in the gap.", "Layers, chains or molecules can stay where the learned potential left them, with forces under the limit, so the outer atoms' moves are unsure.", "The cut isn't flat, but goes round some atoms.", "The cut breaks 3.7 Sn–O (2.25 Å) and 3.7 Ti–O (1.93 Å) bonds per nm², besides 14.6 Sn–O (2.75 to 2.92 Å) contacts, for the two new faces together.", "The slab is bare and stoichiometric. A learned potential (PET-OMat) chose its cut and starting positions, from which r²SCAN+rVV10 relaxed it, with its middle held. A reconstruction may have been missed.", "The values leave out spin–orbit coupling.", "The remaining notes are on the crystal's structure and ground state.", "The gap in r²SCAN+rVV10 is typically 20 to 30% too narrow, by our tests."], "caution": "Some of these results are doubtful; see the notes after them.", "structure": {"cell": {"a": 6.151, "b": 3.658, "c": 6.702, "beta": 111.4}, "sites": [["Ti", "2e", 0.0178, 0.25, 0.1936], ["Sn", "2e", 0.4196, 0.25, 0.7225], ["O", "2e", 0.0532, 0.25, 0.902], ["O", "2e", 0.3091, 0.25, 0.3865], ["O", "2e", 0.8059, 0.25, 0.3269]], "relaxed_in": "r²SCAN+rVV10", "starting_structure": "a calculated one from the Alexandria database", "slab": {"atoms": 70, "thickness_A": 18.0, "surface_cell": {"a": 7.16, "b": 7.64, "gamma": 91.7}}}, "values": {"surface_energy_J_per_m2": 0.79, "ionisation_energy_eV": 5.3, "electron_affinity_eV": 3.07, "ionisation_energy_hse06_eV": 5.58, "electron_affinity_hse06_eV": 2.49, "gap_at_face_eV": 2.12, "empty_surface_states_below_conduction_bottom_eV": 0.11, "tensile_surface_stress_averaged_over_directions_N_per_m": 0.0, "outer_atoms_move_out_from_slab_middle_A": {"Sn": -0.23}}, "ground_state": {"method": "r²SCAN+rVV10", "program": "dft", "energy_above_hull_meV_per_atom": 68, "magnetic_order": "none"}, "notes_on_the_results": {"notes": ["Relaxing moves O atoms by up to 1.2 Å, so the values are of a face that has rearranged, and may no longer end as it was cut.", "The remaining notes are on the crystal's structure and ground state.", "Another structure of this formula, one from the Materials Project in space group R-3, lies 41 meV per atom below the crystal."]}, "run_times": {"this_property": ["The learned potential PET-OMat, first guess at the structure, which DFT may not use (10 atoms): 9 s on 4 vCPUs (AMD EPYC).", "The learned potential PET-OMat, screening and relaxations of candidate slabs, 3 runs (at most 128 atoms): from 97 s (1 face) to 5.3 min (13 faces) on 16 vCPUs, summing to 9.1 min.", "r²SCAN+rVV10 relaxation in a fixed cell, 6 runs (cell with vacuum): from 15 s (30 atoms, 15 k-points, 6 steps) to 56 s (60 atoms, 9 k-points, 8 steps) on 16 vCPUs, summing to 3.0 min.", "r²SCAN+rVV10 single point, 8 runs (cell with vacuum): from 11 s (30 atoms, 18 k-points) to 28 s (70 atoms, 9 k-points) on 16 vCPUs, summing to 2.2 min.", "r²SCAN+rVV10 single point, 4 runs: from 7 s (10 atoms, 90 k-points) to 17 s (30 atoms, 8 k-points, cell with vacuum) on 4 vCPUs (AMD EPYC), summing to 40 s.", "r²SCAN+rVV10 single point with band energies, 3 runs (cell with vacuum): from 26 s (40 atoms, 18 k-points, bands at 26 k-points) to 67 s (70 atoms, 9 k-points, bands at 20 k-points) on 16 vCPUs, summing to 2.4 min.", "r²SCAN+rVV10 single point with band energies, 2 runs (10 atoms, bands at 1 k-point): 6 s (48 k-points) and 8 s (80 k-points) on 4 vCPUs (AMD EPYC).", "HSE06 single point with band energies (10 atoms, 80 k-points, bands at 5 k-points): 18 s on 16 vCPUs (AMD EPYC).", "HSE06 single point, 3 runs (cell with vacuum): from 28 s (40 atoms, 4 k-points) to 47 s (50 atoms, 4 k-points) on 16 vCPUs (AMD EPYC), summing to 1.8 min.", "Together these used 5.1 vCPU-hours.", "These runs were for 3 cuts of its faces together."]}}